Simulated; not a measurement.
{"formula": "CaMgPt", "space_group": "Pnma", "property": "shifts of the vibrations at Γ with pressure", "method": {"name": "harmonic modes at Γ, from force constants by perturbation theory in r²SCAN, in cells with 2% less and more volume, with the shape and atoms relaxed", "program": "The DFT code, with our own scripts for the modes and their slopes", "known_error": "In our only test on a metal, Sb, the slope was nearly twice the measured one, while in 14 insulators without moments, half of 62 measured slopes, all under 10 cm⁻¹ per GPa, were met within 0.4."}, "notes": ["A Grüneisen parameter is −d ln ν/d ln V, and a slope is that times the frequency over the bulk modulus, both at zero pressure and 0 K.", "In our tests, two codes' Grüneisen parameters differed by up to 0.15 for lines above 170 cm⁻¹, and mostly by up to 0.4 for those from 90 to 150, and none under 90 was compared. For a line near 90 cm⁻¹ that pressure softens fast, they were −5.9 and −4.4.", "In our tests on 20 non-magnetic metals in r²SCAN, 1.5 times the k-points along each axis changed the highest line's Grüneisen parameter by 3% or less in 18, and by 10 and 14% in the other two.", "The k-points can move a metal's low modes far: in our tests a denser mesh raised one by half in one metal, and made a large imaginary one real in another.", "The values leave out spin–orbit coupling."], "caution": "Some of these results are doubtful; see the notes after them.", "structure": {"cell": {"a": 7.278, "b": 4.26, "c": 8.371}, "sites": [["Ca", "4c", 0.0303, 0.25, 0.175], ["Mg", "4c", 0.1393, 0.25, 0.5629], ["Pt", "4c", 0.2709, 0.25, 0.8761]], "relaxed_in": "r²SCAN", "starting_structure": "a calculated one from the Materials Cloud three-dimensional crystals database, as copied in the data set Massive Atomic Diversity"}, "values": {"highest_mode_slope_cm-1_per_GPa": 6.2, "highest_mode_gruneisen_parameter": 1.57, "least_gruneisen_parameter_of_modes_from_50_cm-1": 1.0, "modes": [{"frequency_cm-1": 61, "symmetry": "Ag", "allowed_in": "Raman", "gruneisen_parameter": 1.0, "slope_cm-1_per_GPa": 0.9, "kinetic_energy_and_motion": "Pt 96%"}, {"frequency_cm-1": 69, "symmetry": "Au", "allowed_in": "neither Raman nor infrared", "gruneisen_parameter": 1.5, "slope_cm-1_per_GPa": 1.6, "kinetic_energy_and_motion": "Pt 97%"}, {"frequency_cm-1": 69, "symmetry": "B1u", "allowed_in": "infrared", "gruneisen_parameter": 1.0, "slope_cm-1_per_GPa": 1.0, "kinetic_energy_and_motion": "Pt 93%"}, {"frequency_cm-1": 73, "symmetry": "B3g", "allowed_in": "Raman", "gruneisen_parameter": 1.8, "slope_cm-1_per_GPa": 1.9, "kinetic_energy_and_motion": "Pt 98%"}, {"frequency_cm-1": 77, "symmetry": "Ag", "allowed_in": "Raman", "gruneisen_parameter": 1.0, "slope_cm-1_per_GPa": 1.1, "kinetic_energy_and_motion": "Pt 91%"}, {"frequency_cm-1": 78, "symmetry": "B1g", "allowed_in": "Raman", "gruneisen_parameter": 1.2, "slope_cm-1_per_GPa": 1.3, "kinetic_energy_and_motion": "Pt 99%"}, {"frequency_cm-1": 86, "symmetry": "B2g", "allowed_in": "Raman", "gruneisen_parameter": 1.5, "slope_cm-1_per_GPa": 1.9, "kinetic_energy_and_motion": "Pt 99%"}, {"frequency_cm-1": 87, "symmetry": "B3u", "allowed_in": "infrared", "gruneisen_parameter": 1.6, "slope_cm-1_per_GPa": 2.0, "kinetic_energy_and_motion": "Pt 99%"}, {"frequency_cm-1": 95, "symmetry": "B2g", "allowed_in": "Raman", "gruneisen_parameter": 1.4, "slope_cm-1_per_GPa": 1.9, "kinetic_energy_and_motion": "Pt 100%"}, {"frequency_cm-1": 131, "symmetry": "B1u", "allowed_in": "infrared", "gruneisen_parameter": 2.3, "slope_cm-1_per_GPa": 4.4, "kinetic_energy_and_motion": "Ca 65%, Pt 24%"}, {"frequency_cm-1": 131, "symmetry": "B3u", "allowed_in": "infrared", "gruneisen_parameter": 1.9, "slope_cm-1_per_GPa": 3.6, "kinetic_energy_and_motion": "Ca 86%"}, {"frequency_cm-1": 139, "symmetry": "B3u", "allowed_in": "infrared", "gruneisen_parameter": 2.3, "slope_cm-1_per_GPa": 4.7, "kinetic_energy_and_motion": "Ca 67%, Pt 23%"}, {"frequency_cm-1": 140, "symmetry": "B2u", "allowed_in": "infrared", "gruneisen_parameter": 2.4, "slope_cm-1_per_GPa": 4.9, "kinetic_energy_and_motion": "Ca 69%, Pt 23%"}, {"frequency_cm-1": 146, "symmetry": "Ag", "allowed_in": "Raman", "gruneisen_parameter": 2.0, "slope_cm-1_per_GPa": 4.4, "kinetic_energy_and_motion": "Ca 86%"}, {"frequency_cm-1": 148, "symmetry": "Au", "allowed_in": "neither Raman nor infrared", "gruneisen_parameter": 1.8, "slope_cm-1_per_GPa": 3.9, "kinetic_energy_and_motion": "Ca 99%"}, {"frequency_cm-1": 155, "symmetry": "B1g", "allowed_in": "Raman", "gruneisen_parameter": 1.8, "slope_cm-1_per_GPa": 4.1, "kinetic_energy_and_motion": "Ca 91%"}, {"frequency_cm-1": 162, "symmetry": "B2g", "allowed_in": "Raman", "gruneisen_parameter": 1.9, "slope_cm-1_per_GPa": 4.7, "kinetic_energy_and_motion": "Ca 81%, Mg 18%"}, {"frequency_cm-1": 167, "symmetry": "B1u", "allowed_in": "infrared", "gruneisen_parameter": 1.8, "slope_cm-1_per_GPa": 4.3, "kinetic_energy_and_motion": "Ca 60%, Mg 35%"}, {"frequency_cm-1": 178, "symmetry": "B3g", "allowed_in": "Raman", "gruneisen_parameter": 1.51, "slope_cm-1_per_GPa": 4.0, "kinetic_energy_and_motion": "Ca 100%"}, {"frequency_cm-1": 179, "symmetry": "Ag", "allowed_in": "Raman", "gruneisen_parameter": 1.39, "slope_cm-1_per_GPa": 3.7, "kinetic_energy_and_motion": "Ca 88%"}, {"frequency_cm-1": 205, "symmetry": "B2g", "allowed_in": "Raman", "gruneisen_parameter": 1.22, "slope_cm-1_per_GPa": 3.7, "kinetic_energy_and_motion": "Ca 98%"}, {"frequency_cm-1": 215, "symmetry": "B3u", "allowed_in": "infrared", "gruneisen_parameter": 1.51, "slope_cm-1_per_GPa": 4.8, "kinetic_energy_and_motion": "Mg 84%"}, {"frequency_cm-1": 216, "symmetry": "Au", "allowed_in": "neither Raman nor infrared", "gruneisen_parameter": 1.4, "slope_cm-1_per_GPa": 4.5, "kinetic_energy_and_motion": "Mg 96%"}, {"frequency_cm-1": 238, "symmetry": "B1u", "allowed_in": "infrared", "gruneisen_parameter": 1.52, "slope_cm-1_per_GPa": 5.3, "kinetic_energy_and_motion": "Mg 61%, Ca 39%"}, {"frequency_cm-1": 239, "symmetry": "Ag", "allowed_in": "Raman", "gruneisen_parameter": 1.81, "slope_cm-1_per_GPa": 6.4, "kinetic_energy_and_motion": "Mg 97%"}, {"frequency_cm-1": 242, "symmetry": "B2u", "allowed_in": "infrared", "gruneisen_parameter": 1.31, "slope_cm-1_per_GPa": 4.7, "kinetic_energy_and_motion": "Mg 82%, Ca 16%"}, {"frequency_cm-1": 246, "symmetry": "B2g", "allowed_in": "Raman", "gruneisen_parameter": 1.36, "slope_cm-1_per_GPa": 4.9, "kinetic_energy_and_motion": "Mg 97%"}, {"frequency_cm-1": 260, "symmetry": "B1g", "allowed_in": "Raman", "gruneisen_parameter": 1.36, "slope_cm-1_per_GPa": 5.2, "kinetic_energy_and_motion": "Mg 91%"}, {"frequency_cm-1": 261, "symmetry": "B1u", "allowed_in": "infrared", "gruneisen_parameter": 1.57, "slope_cm-1_per_GPa": 6.0, "kinetic_energy_and_motion": "Mg 80%, Ca 18%"}, {"frequency_cm-1": 261, "symmetry": "B3g", "allowed_in": "Raman", "gruneisen_parameter": 1.36, "slope_cm-1_per_GPa": 5.2, "kinetic_energy_and_motion": "Mg 98%"}, {"frequency_cm-1": 266, "symmetry": "Ag", "allowed_in": "Raman", "gruneisen_parameter": 1.36, "slope_cm-1_per_GPa": 5.3, "kinetic_energy_and_motion": "Mg 83%, Ca 17%"}, {"frequency_cm-1": 268, "symmetry": "B3u", "allowed_in": "infrared", "gruneisen_parameter": 1.52, "slope_cm-1_per_GPa": 6.0, "kinetic_energy_and_motion": "Mg 83%, Ca 16%"}, {"frequency_cm-1": 268, "symmetry": "B2g", "allowed_in": "Raman", "gruneisen_parameter": 1.57, "slope_cm-1_per_GPa": 6.2, "kinetic_energy_and_motion": "Mg 83%, Ca 17%"}], "bulk_modulus_GPa": 68, "percent_change_of_axes_for_1_percent_of_volume": {"a": 0.35, "b": 0.32, "c": 0.32}}, "ground_state": {"method": "r²SCAN", "program": "dft", "energy_above_hull_meV_per_atom": 0, "magnetic_order": "none"}, "notes_on_the_results": {"notes": ["If it's really a metal, free electrons largely hide the infrared lines.", "A separate calculation of its harmonic spectrum, by frozen waves, found no imaginary mode at its own wavevectors."]}, "run_times": {"this_property": ["r²SCAN relaxation in a fixed cell, 6 runs (12 atoms, 360 k-points): from 14 s to 29 s (both of those: 1 step) on 16 vCPUs, summing to 2.2 min.", "r²SCAN DFPT Γ-point phonons with their ground state, 3 runs (12 atoms, 360 k-points): 10 to 23 min each on 16 vCPUs, summing to 46 min.", "Together these used 13 vCPU-hours."]}}